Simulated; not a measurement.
{"formula": "K2CoV2O7", "space_group": "P-42_1m", "property": "piezoelectric response", "method": {"name": "r²SCAN+U (U = 2.3 eV on Co and 1 eV on V), from the Berry phases and stresses of strained cells, the Born charges and the vibrations at Γ, at 0 K, with those charges from Berry phases, and with the electronic permittivity in HSE06, in its magnetic order", "program": "dft", "known_error": "In our tests of r²SCAN on three crystals like wurtzite, d₃₃ was 2 to 20% from the measured one, and a soft crystal's coefficients, or those whose electrons' and atoms' parts largely cancel, can be much further off; none of those tests was on a magnet."}, "notes": ["Perturbation theory here doesn't take r²SCAN with spin, so the electronic permittivity, on which k² and g rest in part, is HSE06's. In our tests HSE06's electronic permittivity was 5% below the measured one in MnO, and 7 to 25% below PBEsol+U's in four oxides.", "The coefficients are the independent ones of one domain, in Voigt's notation, with x along a and y in the plane of a and b. e is for a held strain, and d for a free crystal. Both change sign in the inverted crystal.", "The remaining notes are on the crystal's structure and ground state.", "In our tests on oxides, the gap in r²SCAN with a U missed measured ones by 0.5 eV on average, and was about as often too wide as too narrow.", "r²SCAN+U can choose the wrong magnetic order, or give one to a crystal that really has none."], "caution": "Some of these results are doubtful; see the notes after them.", "values": {"largest_longitudinal_e_C_per_m2": 0.02, "largest_longitudinal_d_pC_per_N": 0.9, "largest_shear_d_pC_per_N": 3.9, "size_of_hydrostatic_d_pC_per_N": 0.0, "largest_longitudinal_g_mV_m_per_N": 15.7, "largest_thickness_coupling_k2_percent": 0.0, "largest_shear_thickness_coupling_k2_percent": 0.4, "largest_clamped_film_e31f_C_per_m2": 0.08, "largest_harvesting_figure_GPa": 0.15, "e_C_per_m2": {"e14": 0.07, "e36": -0.08}, "d_pC_per_N": {"d14": 3.9, "d36": -3.2}, "elastic_constants_GPa": {"C11": 80.0, "C12": 39.8, "C13": 27.4, "C33": 47.0, "C44": 16.5, "C66": 25.7}}, "structure": {"cell": {"a": 8.454, "c": 5.577}, "sites": [["K", "4e", 0.1606, 0.6606, 0.4907], ["Co", "2a", 0, 0, 0], ["V", "4e", 0.3576, 0.8576, 0.0513], ["O", "2c", 0, 0.5, 0.8432], ["O", "4e", 0.3545, 0.8545, 0.756], ["O", "8f", 0.089, 0.1796, 0.8276]], "relaxed_in": "r²SCAN+U (U = 2.3 eV on Co and 1 eV on V)", "starting_structure": "a calculated one from the Materials Project"}, "ground_state": {"method": "r²SCAN+U", "program": "dft", "energy_above_hull_meV_per_atom": 0, "magnetic_order": "ferromagnetic", "kind_of_order_is_decided_in_this_method": false}, "notes_on_the_results": {"notes": ["The longitudinal e is largest in size along (x, y, z) = (0.58, 0.58, 0.58), at +0.02 C/m². Of that, +0.10 comes from the electrons with the atoms held, and −0.08 from the atoms' shifts, to which the vibration at 815 cm⁻¹ (65% O and 35% V, by kinetic energy) gives −0.16.", "A plate's most nearly longitudinal thickness vibration has a coupling k² of under 0.1%, however the plate is cut. A shear thickness vibration's k² is up to 0.4%, with the normal along the lattice's [110]. Its motion is along (x, y, z) = (0.00, 0.00, 1.00), with an e of 0.07 C/m² in size and a stiffness at zero field of 16.5 GPa. The static permittivity along that normal is 7.1.", "In a film that its substrate holds in the plane, the transverse coefficient e₃₁,f, which is the charge on its faces for a stretch in the plane, is up to 0.08 C/m² in size, with the film's normal along (x, y, z) = (0.23, 0.23, 0.95). With that normal, e₃₁,f is −0.08 C/m² for a stretch along (x, y, z) = (0.67, 0.67, −0.33), against +0.08 for one across that. Of the −0.08, 0.00 comes from the electrons with the atoms held, and −0.08 from the atoms' shifts, to which the vibration at 196 cm⁻¹ (51% K, 17% O, 16% Co and 16% V, by kinetic energy) gives −0.09. The harvesting figure e₃₁,f²/ε is up to 0.15 GPa, with the normal along c, where the film's relative permittivity is 5.2.", "In size, the largest longitudinal d is 0.9 pC/N, along (x, y, z) = (0.58, 0.58, 0.58). The largest voltage coefficient g of a plate with electrodes on its faces, which is d over the free crystal's permittivity, both along its normal, is 15.7 mV m/N, along (x, y, z) = (0.56, 0.56, 0.62). The largest shear coefficient of any cut is 3.9 pC/N in size, with the field along a, and the shear in the plane normal to the field. The crystal isn't polar, so an equal pressure on all sides gives no polarisation.", "No total e here reaches 0.1 C/m², and two programs' values can differ by 0.02 C/m², so e and the figures that follow from it are rough.", "For comparison, the crystal was relaxed again and calculated wholly in PBEsol, with a U of 3.32 eV on Co and 2.4 eV on V. Its volume there is 0.7% smaller. Its gap on the k-mesh is then 2.50 eV. That gives a largest longitudinal e of 0.04 C/m² and d of 1.8 pC/N. That relaxation, and any run in PBEsol with phonons or Berry phases, count in this record's times, but not in its values.", "The remaining notes are on the crystal's structure and ground state.", "The magnetic order is undecided, since the lowest states are too close to rank with confidence."]}, "run_times": {"this_property": ["r²SCAN+U finite-difference Γ-point phonons with their ground state (24 atoms, 54 k-points, spin-polarised): 30 s on one H100 GPU.", "r²SCAN+U single point with Berry-phase polarisation, 25 runs (24 atoms, spin-polarised): from 31 s (45 k-points) to 6.8 min (96 k-points) on 4 vCPUs, summing to 79 min.", "r²SCAN+U single point with Berry-phase polarisation, 3 runs (24 atoms, 96 k-points, spin-polarised): 5 to 6 s each on one H100 GPU, summing to 16 s.", "r²SCAN+U single point with Berry-phase polarisation (24 atoms, 96 k-points, spin-polarised): 32 s on 16 vCPUs (AMD EPYC 9R45).", "HSE06 single point (24 atoms, 16 k-points, spin-polarised): 2.2 min on 16 vCPUs (Intel Xeon 6975P-C).", "HSE06 DFPT permittivity and Born charges with their ground state (24 atoms, 16 k-points, further k-points of its own for the field's response, spin-polarised): 5.3 min on 32 vCPUs (AMD EPYC).", "PBEsol+U single point, 4 runs (24 atoms, spin-polarised): from 12 s (16 k-points, light settings) to 19 s (24 k-points) on 4 vCPUs (AMD EPYC), summing to 64 s.", "PBEsol+U single point (24 atoms, 175 k-points, spin-polarised): 23 s on 16 vCPUs (AMD EPYC).", "PBEsol+U search for the lowest filling of the orbitals, 2 runs (24 atoms, 8 k-points, spin-polarised, light settings): 14 to 59 s each on 4 vCPUs (AMD EPYC).", "PBEsol+U relaxation (24 atoms, 24 k-points, spin-polarised, 6 steps): 18 s on 16 vCPUs (AMD EPYC).", "PBEsol+U single point with band energies, 2 runs (24 atoms, 175 k-points, spin-polarised): 29 s (bands at 26 k-points) and 43 s (bands at 58 k-points) on 16 vCPUs (AMD EPYC).", "PBEsol+U DFPT Γ-point phonons, permittivity and Born charges with their ground state (24 atoms, 54 k-points, further k-points of its own for the field's response, spin-polarised): 8.4 min on 4 vCPUs (Intel Xeon 6975P-C).", "PBEsol+U single point with Berry-phase polarisation, 5 runs (24 atoms, 45 k-points, spin-polarised): 22 to 55 s each on 4 vCPUs, summing to 3.0 min.", "Together these used 10 vCPU-hours and 46 s of an H100."]}}